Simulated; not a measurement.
{"material": "Hf0.5Zr0.5O2 with Ge on 6.25% of the cation sites, as a (111) film at 0% biaxial strain", "wanted": "its permittivity, stiffness and piezoelectric constants", "series": ["Hf0.5Zr0.5O2 with 2 X on cation sites, in a cell of 32 formula units, as a (111) film at 0% strain: the element X changes", "Fluorite oxides with 2 Ge on cation sites, in a cell of 32 formula units, as a (111) film at 0% strain: the host changes", "Hf0.5Zr0.5O2 with n Ge on cation sites, in a cell of 32 formula units, as a (111) film at 0% strain: the number n changes", "Hf0.5Zr0.5O2 with 2 Ge on cation sites, in a cell of 32 formula units, as a (111) film: the strain changes"], "method": "Plane-wave PAW DFT in our DFT code, at 0 K, in a neutral periodic cell of 32 formula units, Hf15Zr15Ge2O64, with a smooth cutoff centred at 570 eV (510 in HSE06). Structures were searched with the learned potential PET-MAD, and relaxed on the forces of r²SCAN+rVV10. The cations are in one fixed quasi-random arrangement. The search for the tetragonal phase leans against forms in which Hf and Zr lose their eighth bond, so such a form can lie lower. The film is a bulk cell with no surfaces, whose plane is held at this strain from the same composition's stress-free polar phase (positive is tensile). It can stretch and shear out of that plane. The other phases are clamped to that plane, each in the lowest of the orientations that fit it best. One that wasn't found may last in an orientation that fits less well. Values in r²SCAN, PBEsol and LDA are each relaxed again in that functional, on its own lattice. Gaps are between the last filled and the first empty level on four k-points that include Γ, after a search for lower electronic states, and HSE06's are on the r²SCAN+rVV10 structures. Optical permittivities and Born charges are by perturbation theory, on k-points that our DFT code refines. The ions' harmonic response, the stiffness and the Berry phases are by finite differences on the k-point (¼, ¼, ¼).", "definitions": "Permittivities are relative and at fixed strain, stiffnesses are at fixed field, and piezoelectric constants are the proper ones. All are those of one domain, with no part from moving walls, hopping defects or a change of phase. Axes 1, 2 and 3 are x, y and z, which lie along or near each cell's a, b and c. In the polar phase a is the long axis, and c points along the polarisation as counted from the fluorite structure. The tetragonal phase has a cell like the fluorite's, and its fourfold axis is that of its largest shift, which is usually a. d33f is along the normal of the film, with the plane across it clamped. A mean is a third of the trace. Stiffnesses are the slopes of the stress in the strained state, and C13 is that of σ3. The effective polar frequency is that at which one vibration with all the Born charges' strength would give the ions' part of the permittivity. The shifts are means along axis 3, for a field or a strain along it, and linearity is tested only there. Coordinations are Hoppe's effective ones.", "known_errors": ["Mean errors of r²SCAN+rVV10 against measurements at room temperature, with marks that were set beforehand: monoclinic and polar fluorites' static permittivity, 17% on 4 values (mark 25%); bulk yttria-stabilised zirconia's static permittivity, 21% on 4 values (mark 20%) and 44% on 1 change with doping, which misses; doped tetragonal and cubic films' static permittivity, 41% on 6 values (mark 25%), which misses; yttria-stabilised zirconia's optical permittivity, 9% on 1 value (mark 10%).", "For HfO2 and its alloys alone, the sizes were off by these amounts: static permittivity −31 to +145% (8 values).", "For ZrO2 and its alloys alone, the sizes were off by these amounts: static permittivity −11 to +27% (6 values); optical permittivity +9% (1 value).", "Laboratories differ by up to about half on these permittivities. Stiffnesses, piezoelectric constants, strained films and uncompensated vacancies weren't checked against measurements.", "Against denser k-meshes, in one or two doped cells, the semilocal permittivities, stiffnesses and e33 moved by 0.2% at most, and the shears' e by under 2%, but the one k-point splits tetragonal HfO2's two equal principal values by up to 6%.", "In 16 polar cells VASP, along our DFT code's patterns of shifts, differed on average by 2.9% in the ions' part of ε33, 3.7% in e33 and 0.6% in C33.", "In 3 doped hafnias, the standard deviation between two or three quasi-random arrangements was 0 to 2% in the monoclinic phase's mean static permittivity, 1 to 5% in the polar one's, 18 to 39% in the tetragonal one's and 7 to 43% in e33.", "In 5 doped zirconias, the standard deviation between two or three quasi-random arrangements was 0 to 1% in the monoclinic phase's mean static permittivity, 1 to 10% in the polar one's, 2 to 7% in the tetragonal one's and 3 to 32% in e33."], "doubts": ["Some of these results are doubtful; see the notes after them."], "phases": {"polar orthorhombic (Pca2₁)": {"mean_static_permittivity": {"r²SCAN+rVV10": 24.1, "r²SCAN": 25.4, "PBEsol": 25.3, "LDA": 23.4}, "static_permittivity_normal_to_the_film": {"r²SCAN+rVV10": 25.0, "r²SCAN": 26.4, "PBEsol": 26.1, "LDA": 24.1}, "static_permittivity_11_22_33": {"r²SCAN+rVV10": [19.4, 26.4, 26.5], "r²SCAN": [19.9, 28.4, 28.0], "PBEsol": [20.7, 27.9, 27.2], "LDA": [19.6, 25.6, 25.1]}, "mean_optical_permittivity": {"r²SCAN+rVV10": 4.85, "r²SCAN": 4.82, "PBEsol": 5.28, "LDA": 5.29}, "e33_C_per_m2": {"r²SCAN+rVV10": -1.85, "r²SCAN": -1.83, "PBEsol": -1.74, "LDA": -1.84}, "e31_C_per_m2": {"r²SCAN+rVV10": -2.48, "r²SCAN": -2.89, "PBEsol": -2.34, "LDA": -1.86}, "e32_C_per_m2": {"r²SCAN+rVV10": -1.9, "r²SCAN": -1.88, "PBEsol": -1.83, "LDA": -1.76}, "e15_C_per_m2": {"r²SCAN+rVV10": -0.46, "r²SCAN": -0.57, "PBEsol": -0.44, "LDA": -0.31}, "e24_C_per_m2": {"r²SCAN+rVV10": 0.79, "r²SCAN": 0.79, "PBEsol": 0.82, "LDA": 0.85}, "d33f_pm_per_V": {"r²SCAN+rVV10": -3.91, "r²SCAN": -5.11, "PBEsol": -3.64, "LDA": -2.44}, "C11_C22_C33_GPa": {"r²SCAN+rVV10": [314, 385, 388], "r²SCAN": [276, 381, 385], "PBEsol": [309, 370, 373], "LDA": [360, 391, 389]}, "C23_C13_C12_GPa": {"r²SCAN+rVV10": [133, 95, 122], "r²SCAN": [132, 79, 109], "PBEsol": [130, 97, 122], "LDA": [138, 118, 145]}, "C44_C55_C66_GPa": {"r²SCAN+rVV10": [86, 70, 112], "r²SCAN": [83, 57, 102], "PBEsol": [81, 68, 108], "LDA": [86, 81, 121]}, "gap_eV": {"r²SCAN+rVV10": 4.41, "r²SCAN": 4.45, "PBEsol": 3.75, "LDA": 3.75, "HSE06": 5.56}, "lattice_constants_A": {"r²SCAN+rVV10": [5.285, 5.01, 5.044], "r²SCAN": [5.309, 5.021, 5.059], "PBEsol": [5.274, 5.006, 5.038], "LDA": [5.221, 4.968, 4.996]}, "what_explains_them_in_r²SCAN+rVV10": {"angles_deg": [90.2, 90.0, 90.0], "volume_per_cation_site_A3": 33.39, "density_g_per_cm3": 8.105, "by_element": {"Ge": {"coordination": 5.6, "bond_A": 1.92, "bader_charge_e": 2.52, "mean_born_charge_e": 4.43, "shift_against_O_pm_per_MV_per_cm": 0.53, "shift_against_O_pm_per_percent_of_strain": -0.46}, "Hf": {"coordination": 6.5, "bond_A": 2.118, "bader_charge_e": 2.73, "mean_born_charge_e": 5.24, "shift_against_O_pm_per_MV_per_cm": 0.91, "shift_against_O_pm_per_percent_of_strain": -1.26}, "Zr": {"coordination": 6.6, "bond_A": 2.137, "bader_charge_e": 2.69, "mean_born_charge_e": 5.31, "shift_against_O_pm_per_MV_per_cm": 0.94, "shift_against_O_pm_per_percent_of_strain": -1.36}, "O": {"coordination": 3.2, "bond_A": 2.109, "bader_charge_e": -1.35, "mean_born_charge_e": -2.61}}, "mean_stress_in_the_plane_GPa": -0.5, "anions'_mean_polar_shift_A": 0.242, "effective_polar_frequency_per_cm": 297, "ions'_part_of_the_permittivity_33": {"linear": 21.7, "between fields of ±1 MV/cm": 21.7}, "with_the_ions_clamped": {"e33_C_per_m2": 0.58, "C33_GPa": 447}, "ions'_part_of_e33_C_per_m2": {"linear": -2.43, "between strains of ±0.5%": -2.43}}}, "tetragonal (P4₂/nmc)": {"orientation": "It has its fourfold axis at about 55° to the film's normal.", "mean_static_permittivity": {"r²SCAN+rVV10": 50.0, "r²SCAN": 39.2, "PBEsol": 49.4, "LDA": 38.5}, "static_permittivity_normal_to_the_film": {"r²SCAN+rVV10": 49.3, "r²SCAN": 42.8, "PBEsol": 46.7, "LDA": 38.2}, "static_permittivity's_principal_values": {"r²SCAN+rVV10": [18.6, 61.5, 69.9], "r²SCAN": [18.0, 45.7, 53.8], "PBEsol": [20.0, 60.7, 67.4], "LDA": [20.4, 46.2, 48.9]}, "mean_optical_permittivity": {"r²SCAN+rVV10": 4.86, "r²SCAN": 4.81, "PBEsol": 5.31, "LDA": 5.33}, "gap_eV": {"r²SCAN+rVV10": 4.79, "r²SCAN": 4.65, "PBEsol": 4.22, "LDA": 4.21, "HSE06": 5.96}, "lattice_constants_A": {"r²SCAN+rVV10": [5.21, 5.043, 5.063], "r²SCAN": [5.26, 5.056, 5.083], "PBEsol": [5.192, 5.038, 5.058], "LDA": [5.128, 5.0, 5.018]}, "share_of_Hf_and_Zr_with_eight_bonds_of_those_that_vacancies_allow": {"r²SCAN+rVV10": 1.0, "r²SCAN": 0.6, "PBEsol": 1.0, "LDA": 1.0}, "what_explains_them_in_r²SCAN+rVV10": {"angles_deg": [89.6, 90.6, 90.5], "volume_per_cation_site_A3": 33.25, "density_g_per_cm3": 8.138, "by_element": {"Ge": {"coordination": 4.0, "bond_A": 1.798, "bader_charge_e": 2.49, "mean_born_charge_e": 3.89, "shift_against_O_pm_per_MV_per_cm": 2.44}, "Hf": {"coordination": 6.3, "bond_A": 2.121, "bader_charge_e": 2.74, "mean_born_charge_e": 5.28, "shift_against_O_pm_per_MV_per_cm": 2.95}, "Zr": {"coordination": 6.5, "bond_A": 2.143, "bader_charge_e": 2.7, "mean_born_charge_e": 5.37, "shift_against_O_pm_per_MV_per_cm": 2.73}, "O": {"coordination": 3.0, "bond_A": 2.093, "bader_charge_e": -1.35, "mean_born_charge_e": -2.62}}, "mean_stress_in_the_plane_GPa": -0.1, "anions'_mean_tetragonal_shift_along_a_b_c_A": [0.3, 0.0, 0.07], "effective_polar_frequency_per_cm": 194, "ions'_part_of_the_permittivity_33": {"linear": 56.5, "between fields of ±1 MV/cm": 66.7}}}, "monoclinic (P2₁/c)": {"orientation": "It has its long axis (when stress-free) at about 55° to the film's normal, its twofold axis at about 55° to the film's normal and the normal within its acute angle.", "mean_static_permittivity": {"r²SCAN+rVV10": 27.0, "r²SCAN": 28.3, "PBEsol": 26.7, "LDA": 24.5}, "static_permittivity_normal_to_the_film": {"r²SCAN+rVV10": 22.7, "r²SCAN": 23.9, "PBEsol": 22.8, "LDA": 21.5}, "static_permittivity's_principal_values": {"r²SCAN+rVV10": [16.8, 24.7, 39.4], "r²SCAN": [17.6, 26.3, 41.0], "PBEsol": [17.5, 24.8, 37.7], "LDA": [16.7, 23.1, 33.8]}, "mean_optical_permittivity": {"r²SCAN+rVV10": 4.7, "r²SCAN": 4.67, "PBEsol": 5.11, "LDA": 5.11}, "gap_eV": {"r²SCAN+rVV10": 4.5, "r²SCAN": 4.46, "PBEsol": 3.81, "LDA": 3.89, "HSE06": 5.63}, "lattice_constants_A": {"r²SCAN+rVV10": [5.056, 5.159, 5.387], "r²SCAN": [5.07, 5.172, 5.409], "PBEsol": [5.054, 5.155, 5.382], "LDA": [5.013, 5.117, 5.327]}, "what_explains_them_in_r²SCAN+rVV10": {"angles_deg": [84.9, 88.7, 90.9], "volume_per_cation_site_A3": 34.97, "density_g_per_cm3": 7.738, "by_element": {"Ge": {"coordination": 5.5, "bond_A": 1.92, "bader_charge_e": 2.52, "mean_born_charge_e": 4.43, "shift_against_O_pm_per_MV_per_cm": 0.6}, "Hf": {"coordination": 6.2, "bond_A": 2.117, "bader_charge_e": 2.73, "mean_born_charge_e": 5.21, "shift_against_O_pm_per_MV_per_cm": 0.52}, "Zr": {"coordination": 6.1, "bond_A": 2.119, "bader_charge_e": 2.69, "mean_born_charge_e": 5.31, "shift_against_O_pm_per_MV_per_cm": 0.56}, "O": {"coordination": 3.1, "bond_A": 2.103, "bader_charge_e": -1.35, "mean_born_charge_e": -2.6}}, "mean_stress_in_the_plane_GPa": 3.8, "effective_polar_frequency_per_cm": 273, "ions'_part_of_the_permittivity_33": {"linear": 13.6, "between fields of ±1 MV/cm": 13.6}}}}, "r²SCAN+rVV10_structure_of_the_polar_phase": {"cell_A": [[10.57, -0.016, -0.013], [0.015, 10.019, -0.013], [0.015, -0.016, 10.088]], "fractional_positions": {"Ge": "0.9687 0.0046 0.9901; 0.7806 0.5027 0.7338", "Hf": "0.9831 0.9900 0.5010; 0.0208 0.7624 0.2482; 0.9910 0.4954 0.4972; 0.0136 0.2564 0.7441; 0.7352 0.7598 0.4976; 0.7382 0.2639 0.5085; 0.5126 0.7487 0.7462; 0.5200 0.7551 0.2499; 0.4779 0.4872 0.0056; 0.4829 0.4946 0.5016; 0.5124 0.2590 0.7527; 0.2722 0.9893 0.2523; 0.2357 0.7570 0.0043; 0.2330 0.7605 0.5044; 0.2307 0.2489 0.9994", "Zr": "0.0126 0.7653 0.7577; 0.9800 0.4916 0.9974; 0.0152 0.2523 0.2484; 0.7608 0.9915 0.7502; 0.7690 0.9951 0.2441; 0.7342 0.7464 0.9912; 0.7688 0.4903 0.2559; 0.7293 0.2636 0.9981; 0.4901 0.9895 0.0001; 0.4871 0.9910 0.5028; 0.5193 0.2586 0.2573; 0.2649 0.9919 0.7567; 0.2605 0.4934 0.7519; 0.2630 0.4886 0.2516; 0.2370 0.2551 0.4998", "O": "0.8594 0.8614 0.8748; 0.8834 0.8555 0.6225; 0.8654 0.8542 0.3693; 0.9131 0.8781 0.1175; 0.9246 0.5947 0.8167; 0.8171 0.5906 0.5735; 0.9353 0.5928 0.3248; 0.8205 0.5955 0.0808; 0.8393 0.3765 0.8646; 0.8907 0.3650 0.6248; 0.8684 0.3540 0.3764; 0.8851 0.3530 0.1197; 0.9308 0.0962 0.8318; 0.8226 0.0973 0.5805; 0.9343 0.0897 0.3268; 0.8200 0.0910 0.0633; 0.6096 0.8785 0.8703; 0.6354 0.8934 0.6227; 0.6166 0.8936 0.3727; 0.6486 0.8824 0.1214; 0.6837 0.6358 0.8129; 0.5678 0.6615 0.5672; 0.6840 0.6569 0.3241; 0.5673 0.6534 0.0705; 0.5900 0.3721 0.8941; 0.6505 0.4002 0.6483; 0.6183 0.3940 0.3890; 0.6346 0.3948 0.1344; 0.6758 0.1510 0.8266; 0.5711 0.1644 0.5732; 0.6892 0.1603 0.3281; 0.5738 0.1495 0.0857; 0.3599 0.8544 0.8773; 0.3849 0.8546 0.6284; 0.3673 0.8525 0.3777; 0.3990 0.8573 0.1264; 0.4286 0.5894 0.8262; 0.3195 0.5942 0.5752; 0.4348 0.5879 0.3215; 0.3142 0.5896 0.0762; 0.3498 0.3570 0.8770; 0.3893 0.3595 0.6274; 0.3664 0.3573 0.3785; 0.3845 0.3493 0.1275; 0.4314 0.0919 0.8256; 0.3195 0.0897 0.5755; 0.4353 0.0912 0.3270; 0.3188 0.0865 0.0715; 0.0996 0.9028 0.8987; 0.1328 0.8951 0.6351; 0.1163 0.8944 0.3840; 0.1596 0.8702 0.1455; 0.1765 0.6628 0.8262; 0.0691 0.6596 0.5778; 0.1818 0.6541 0.3316; 0.0671 0.6522 0.0741; 0.1018 0.3896 0.8715; 0.1379 0.3921 0.6224; 0.1149 0.3902 0.3734; 0.1344 0.3823 0.1219; 0.1804 0.1608 0.8176; 0.0680 0.1570 0.5713; 0.1849 0.1570 0.3195; 0.0645 0.1361 0.0683"}}, "notes_on_the_results": {"doubts": ["In r²SCAN the tetragonal cell has distorted with the cell's own period, and only 60% of the Hf and Zr that could have eight bonds keep them. That can halve its permittivity. The other methods are in a less distorted form.", "In every method the monoclinic cell lies 26 to 29% of the way from the pure phase to the polar phase, so its permittivity can be far from an undistorted one's."]}, "run_times": ["one phase's search with PET-MAD, and its r²SCAN+rVV10 relaxations in our DFT code, 3 runs (96 atoms): 207 to 269 s each on 4 vCPUs (AMD EPYC).", "one phase's search with PET-MAD, and its r²SCAN+rVV10 relaxations in our DFT code, 3 runs (96 atoms): 261 to 328 s each on 8 vCPUs (AMD EPYC).", "one phase's r²SCAN+rVV10 relaxations in our DFT code as a clamped film, with starts and steps from PET-MAD, 3 runs (96 atoms): 142 to 334 s each on 8 vCPUs (AMD EPYC).", "r²SCAN+rVV10 relaxations and responses to fields and strains, for 3 phases, in our DFT code (96 atoms): 7,020 s on 16 vCPUs (Intel Xeon).", "the phases relaxed again in r²SCAN, in our DFT code, with steps from PET-MAD (96 atoms): 256 s on 8 vCPUs (AMD EPYC).", "r²SCAN relaxations and responses to fields and strains, for 3 phases, in our DFT code (96 atoms): 4,094 s on 16 vCPUs (Intel Xeon).", "the phases relaxed again in PBEsol, in our DFT code, with steps from PET-MAD (96 atoms): 117 s on 8 vCPUs (AMD EPYC).", "PBEsol relaxations and responses to fields and strains, for 3 phases, in our DFT code (96 atoms): 8,366 s on 16 vCPUs (Intel Xeon).", "the phases relaxed again in LDA, in our DFT code, with steps from PET-MAD (96 atoms): 127 s on 8 vCPUs (AMD EPYC).", "LDA relaxations and responses to fields and strains, for 3 phases, in our DFT code (96 atoms): 1,008 s on 16 vCPUs (AMD EPYC).", "HSE06 single points in our DFT code, with a search for lower electronic states (96 atoms): 1,144 s on 16 vCPUs (Intel Xeon 6975P-C)."]}